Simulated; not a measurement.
{"step": "TaF5* + AlCl3* → AlCl3F* + TaF4*", "face": "Al₃Ta(110)", "about": "Part of a network of reactions for the thermal atomic layer deposition of Al3Ta on itself. The slab was cut from the crystal at rev-vdW-DF2's lattice (a = 3.846, c = 8.550 Å), and is 8.1 Å thick, with its lowest 57% of atoms held and Al outermost. In rev-vdW-DF2 it had the lowest surface energy of 23 endings of 9 low-index faces that aren't polar, each in its smallest cell, at chemical potentials midway between those of the film's equilibria with its two neighbouring solids. In rev-vdW-DF2's tests of this slab with Cl, CO and an adatom, a finer k-mesh than the energies' moved an energy of adsorption by up to 0.01 eV (0.7%), a wider cell (where the site was the same) by 0.01 eV (0.6%), and more held layers by 0.04 eV (2.3%), where the percentages are of those energies' mean size.", "method": "Plane-wave PAW DFT in our DFT code. rev-vdW-DF2 made the structures and vibrations, from starts that learned potentials proposed, and r²SCAN+rVV10, optB88-vdW and RPBE are single points on those structures. optB88-vdW is close kin to rev-vdW-DF2, so their agreement shows little, and RPBE has no dispersion, so it binds large fragments too weakly. A star marks what is adsorbed. Each fragment is alone in its cell on a clean face, where a film that grows is crowded and rough. Energies are electronic, with no zero-point energy unless they say so. The slab is Al88Ta24, with its lowest 64 atoms held, in a cell of 1.86 nm² by 25 Å, with a dipole correction. Its k-mesh is 2×2 shifted for structures and 3×3 shifted for energies, which are extrapolated from a Gaussian smearing of 0.2 eV. Each energy had a search for lower electronic states. rev-vdW-DF2's also tested for a magnet, and the other methods have spin only where it found one. Wavenumbers are with the slab held still, so by the reduced mass the stretch of a bond to one of its atoms is too low, by up to about half where that atom is much the lighter. Reactants and products are each at their lowest found, and apart, from runs that aren't among those timed here. For a metal complex that any cycle doses, a whole silane, H2, O2, O3 and N2O, that is only among the forms in which it lands from the gas. Atoms count as bonded within 1.22 times the sum of their covalent radii plus 0.1 Å, and hollows of different stacking aren't told apart.", "search": "The learned potential PET-MAD began 18 scans and 40 guesses with the bonds half made, and refined the lowest, which it also tried at 24 other places. Another learned potential climbed from 32 copies of the lowest tops. DFT tried 1 of the lowest paths, and a lower one may exist. Moves between sites and conformers are taken to be faster than the step. One calculator jumped between all these structures, which is the likely cause of any warning on its trajectory's energy.", "known_errors": ["Against 15 barriers of small molecules on Ru, Rh, Ir and NiAl, derived from measurements (three are those of functionals that match molecular beams, one of them RPBE), the mean absolute error was 0.41 eV (46% of the mean size) in rev-vdW-DF2, 0.50 (55%) in r²SCAN+rVV10, 0.35 (39%) in optB88-vdW and 0.16 (18%) in RPBE. On average rev-vdW-DF2 put the 7 from the gas 0.56 eV (77%) too low, the 5 splittings on the surface 0.29 eV (31%) too low and the 3 recombinations 0.28 eV (22%) too high. In rev-vdW-DF2, 29 differences between them of over 0.2 eV (0.87 on average) were 58% off, and 86% had the right sign. So rev-vdW-DF2 missed our pass mark (0.2 eV and 25%, with differences under 50% off and 85% right in sign). RPBE met it. Trends between faces are barely tested. No measured case had a halogen, a precursor or a large ligand, or was on Mo or a silicide.", "In all 26 whole reactions that were checked against tabulated enthalpies (of metal halides, carbonyls and RuO₄), all four methods put the way from the gaseous precursor to the film too far uphill, by a mean 1.6 to 1.9 eV a molecule (47% to 57% of the mean size). Their spread doesn't show this error, and how it's shared among the steps is unknown.", "A random 162 steps were searched again on PET-MAD alone, about three times as hard and from another seed. In rev-vdW-DF2 its top was over 0.1 eV lower (about 14% of a typical barrier) in 24, and that much higher in 11. Only 10 of the lower ones were converged saddles that lead to the products, and those were at most 0.5 eV lower.", "As a test of the program alone, VASP made r²SCAN+rVV10 single points on the same structures for 1099 steps of smaller fragments without spin. Its barriers differed from our DFT code's by a mean 0.004 eV (0.6% of their mean size), and by at most 0.03."], "outcome": "The top is a saddle that was converged on DFT's forces, with a negative curvature along its mode. DFT relaxations from its two sides gave the structures before and after it. Those could stop at 0.05 eV/Å, so either may be a shelf and no true minimum.", "top_above_the_reactants_eV": {"rev-vdW-DF2": 0.28, "r²SCAN+rVV10": 0.29, "optB88-vdW": 0.29, "RPBE": 0.35, "range": "0.07 eV, 23% of their mean size (0.01 eV without RPBE)"}, "reaction_energy_eV": {"rev-vdW-DF2": -0.27, "r²SCAN+rVV10": -0.2, "optB88-vdW": -0.24, "RPBE": -0.27, "range": "0.07 eV, 29% of their mean size (0.07 eV without RPBE)", "signs": "agree"}, "rates": {"about": "By transition-state theory, at kT/h over the highest in free energy of the top and the two sides, with no tunnelling, diffusion or count of equivalent paths. Where two fragments meet, a constant is per site, and is to be multiplied by both coverages. The adsorbate's atoms vibrate harmonically on a rigid slab, with imaginary modes and those under 50 cm⁻¹ raised to that, which understates the entropy of what is loosely bound.", "°C": [200, 300, 400], "forward": {"rev-vdW-DF2_zero_point_change_to_the_top_eV": -0.02, "rev-vdW-DF2_prefactor_over_the_top_at_300_°C_per_s": "2.7e+12", "log10_rate_constant_per_s": {"rev-vdW-DF2": [9.6, 10.1, 10.5], "r²SCAN+rVV10": [9.5, 10.0, 10.4], "optB88-vdW": [9.5, 10.0, 10.4], "RPBE": [8.9, 9.5, 10.0], "range": [0.7, 0.6, 0.5], "range_without_RPBE": [0.1, 0.1, 0.1]}}, "backward": {"rev-vdW-DF2_zero_point_change_to_the_top_eV": 0.01, "rev-vdW-DF2_prefactor_over_the_top_at_300_°C_per_s": "2.6e+12", "log10_rate_constant_per_s": {"rev-vdW-DF2": [6.4, 7.4, 8.2], "r²SCAN+rVV10": [7.0, 8.0, 8.6], "optB88-vdW": [6.6, 7.6, 8.3], "RPBE": [5.7, 6.9, 7.7], "range": [1.3, 1.1, 0.9], "range_without_RPBE": [0.6, 0.6, 0.4]}}}, "in_rev-vdW-DF2": {"apart": {"TaF5*": "Ta to 4 Al and 1 Ta; F to 1 Al (×4)", "AlCl3*": "Al to 4 Al and 1 Ta; Cl to 1 Al (×2)", "AlCl3F*": "Al to 4 Al and 1 Ta; Cl to 1 Al (×3); F to 1 Al", "TaF4*": "Ta to 4 Al and 1 Ta; F to 1 Al (×4)"}, "along_the_path": {"before": {"eV_against_the_top_on_the_structures_mesh": -0.17, "parting_Ta1–F4_Å": 2.19, "forming_F4–Al7_Å": 3.14, "bonded": "Ta to 4 Al and 1 Ta; F to 1 Al (×4); Al to 4 Al and 1 Ta; Cl to 1 Al (×3)"}, "top": {"eV_against_the_top_on_the_structures_mesh": 0.0, "parting_Ta1–F4_Å": 2.83, "forming_F4–Al7_Å": 2.62, "bonded": "Ta to 4 Al and 1 Ta; F to 1 Al (×4); Al to 4 Al and 1 Ta; Cl to 1 Al (×3)"}, "after": {"eV_against_the_top_on_the_structures_mesh": -0.26, "parting_Ta1–F4_Å": 3.46, "forming_F4–Al7_Å": 1.88, "bonded": "Ta to 4 Al and 1 Ta; F to 1 Al (×4); Al to 4 Al and 1 Ta; Cl to 1 Al (×3)"}}, "at_the_top": {"bonds_to_the_slab_Å": {"Ta1–Ta(s)": [2.69], "Ta1–Al(s)": [2.95, 2.97, 3.06, 3.12], "F2–Al(s)": [2.01], "F4–Al(s)": [1.76], "F5–Al(s)": [1.83], "F6–Al(s)": [1.96], "Al7–Ta(s)": [2.71], "Al7–Al(s)": [2.84, 2.91, 2.95, 2.97], "Cl8–Al(s)": [2.53], "Cl9–Al(s)": [2.37], "Cl10–Al(s)": [2.48]}, "own_bonds_Å": {"Ta1–F2": 2.01, "Ta1–F3": 1.88, "Ta1–F5": 2.13, "Ta1–F6": 2.03, "Al7–Cl8": 2.28, "Al7–Cl9": 2.38, "Al7–Cl10": 2.27}, "bader_charge_e": -3.32, "bader_charges_e": {"Ta1": 1.68, "F2": -0.8, "F3": -0.65, "F4": -0.91, "F5": -0.85, "F6": -0.81, "Al7": 1.54, "Cl8": -0.84, "Cl9": -0.86, "Cl10": -0.83}, "work_function_eV": {"clean": 4.01, "with_it": 4.42}, "d_band_centre_of_the_bonded_atoms_when_clean_eV": 0.47, "largest_move_of_a_slab_atom_Å": 0.15, "wavenumbers_cm-1": "119i 58 66 77 85 89 100 108 120 141 153 159 170 175 183 204 211 230 254 257 281 307 346 359 396 407 451 468 481 625", "structure_Å": "Ta1 0.00 0.00 1.55; F2 -1.95 -0.27 1.93; F3 1.06 -1.33 2.35; F4 -0.97 -2.66 1.65; F5 1.90 0.93 1.81; F6 -0.35 1.97 1.86; Al7 -0.59 -5.24 1.47; Cl8 -2.64 -5.14 2.45; Cl9 -0.37 -7.44 2.35; Cl10 1.31 -4.53 2.51; Ta(s) -0.08 -0.07 -1.14; Al(s) -0.39 -2.67 -0.01; Al(s) 0.07 2.55 0.04; Al(s) 2.41 0.82 0.06; Al(s) -2.57 -0.81 0.10; Ta(s) -0.61 -5.11 -1.24; Al(s) -0.87 -7.68 0.05; Al(s) -3.05 -5.90 0.07; Al(s) 1.84 -4.30 0.09"}}, "notes": ["Whatever has over nine atoms other than H is in a wider cell than the rest. Each energy is taken against its own cell's clean slab."], "run_times": ["a search for a fragment's poses with the learned potential PET-MAD (118 atoms): 992 s on 16 vCPUs (Intel Xeon).", "a search for a step's saddles with the learned potential PET-MAD (122 atoms): 1,573 s on 16 vCPUs (Intel Xeon).", "rev-vdW-DF2 search for a saddle and its ends in our DFT code, with the learned potential PET-MAD choosing the steps (122 atoms): 548 s on 16 vCPUs (AMD EPYC).", "rev-vdW-DF2 relaxation of a slab in our DFT code (112 atoms): 74 s on 16 vCPUs (AMD EPYC).", "rev-vdW-DF2 single point on a slab in our DFT code, with a search for lower electronic states, 3 runs (112 to 122 atoms): 47 to 423 s each on 16 vCPUs (AMD EPYC, Intel Xeon).", "r²SCAN+rVV10 single point on a slab in our DFT code, with a search for lower electronic states, 2 runs (112 to 122 atoms): 154 to 245 s each on 16 vCPUs (AMD EPYC).", "optB88-vdW single point on a slab in our DFT code, with a search for lower electronic states, 2 runs (112 to 122 atoms): 84 to 88 s each on 16 vCPUs (AMD EPYC).", "RPBE single point on a slab in our DFT code, with a search for lower electronic states, 2 runs (112 to 122 atoms): 47 to 79 s each on 16 vCPUs (AMD EPYC).", "searches for saddles and their ends with a learned potential, and not DFT (122 atoms): 30 s on one shared H100.", "rev-vdW-DF2 force constants of an adsorbate by finite differences in our DFT code, 2 runs (122 atoms): 684 to 768 s each on 16 vCPUs (AMD EPYC)."]}